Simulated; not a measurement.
{"material": "NbB on 6H-SiC(000-1)", "family": "contacts to silicon carbide", "design": {"semiconductor": "6H-SiC", "face": "(000-1)", "contact": "NbB"}, "name": "NbB on 6H-SiC(000-1)", "semiconductor": "6H-SiC", "semiconductor_face": "(000-1)", "contact": "NbB", "contact_structure": "relaxed from COD 1511254", "contact_space_group": "Cmcm", "spin": "none, so any magnetic order is left out", "terminating_element": null, "segregated_element": null, "method": "Periodic cells of alternating semiconductor and contact, each with two interfaces and its own orientation of the contact, which takes the strain. The learned potential PET-MAD chose each cell's endings and arrangement. Our DFT code then relaxed all but the semiconductor's middle in r²SCAN (PAW, 480 eV). A barrier joins r²SCAN's Fermi level to the bulk's HSE06 band edges through the electrostatic potential in that middle, with spin–orbit coupling in the valence edge. It is the named face's, and the interface energy is the mean of that face's and the opposite one's. The interface energy is against the bulk semiconductor and the strained contact, whose strain energy is the learned potential's, at the chemical potentials given, which are in the middle of any range that is left free, and against the pure element for any added atoms. That with no reservoir has each cell at the potentials that favour it least, of those that the two crystals allow. A relaxation has settled once its forces are under 0.12 eV/Å and the next step promises under 0.03 eV, or once they are under 0.35 eV/Å and two steps have gained under 0.03 eV.", "check_against_measurements": {"summary": "This method failed its comparison with measurements on such contacts. Against 8 published barriers of cleanly laid or reacted contacts on bare 6H-SiC, it was 0.39 eV off (root mean square), and 0.18 eV too high on average. Seven more, on oxygen-covered 3C-SiC, were 0.71 eV too low. Over all 15, the difference between two contacts was 0.51 eV off, which is worse than the 0.41 eV of predicting none, and had the right sign in only 12 of 23 pairs that differ by 0.2 eV or more. Most compounds, and interface energies, are unchecked. The calculated gaps are 0.11 to 0.14 eV under the measured ones in Hara's thesis (Kyoto University). So these values are this method's, and aren't known to be a real contact's.", "properties": {}}, "notes": ["on this polar face the barrier is rough, as the potential's slope in the semiconductor's middle is followed in a straight line to the face", "every interface is clean and at 0 K; the search lets the outer 3 to 4 Å of each crystal mix, which for a reactive metal can take up most or all of the contact, as that may be only 11 Å thick", "the search is short and can miss the lowest arrangement, and the barriers have no image lowering or band bending", "the k-mesh is shifted to leave out the zone's centre, so states at a band's very edge aren't sampled; a negative barrier means that the Fermi level lies in the band, and its size is rough", "VASP supplied the band edges' small steps from the k-mesh to the true extrema, and the spin–orbit shift", "the search could add or remove outer atoms, so the element that meets the contact needn't be the one that usually ends this face"], "electron_barrier_eV": 1.34, "hole_barrier_eV": 1.57, "hse06_band_gap_eV": 2.91, "interface_energy_J_per_m2": 2.87, "interface_energy_with_no_reservoir_J_per_m2": 3.68, "values_are": "means over the cells", "cells_without_a_result": 0, "barrier_standard_error_eV": 0.14, "barrier_standard_error_is": "from these cells' scatter", "chemical_potentials_against_the_elements_eV": {"Si": -0.36, "C": -0.36, "Nb": -0.85, "B": -0.85}, "cells": [{"contact_face": "(021)", "contact_strains_percent": [-1.3, -6.7], "area_angstrom2": 65.6, "formula": "C59B40Nb48Si64", "electron_barrier_eV": 1.03, "hole_barrier_eV": 1.88, "interface_energy_J_per_m2": 2.23, "rough_electron_barrier_at_the_opposite_face_eV": 1.24, "k_mesh": [4, 4, 1], "largest_force_eV_per_angstrom": 0.07, "relaxation_settled": true, "thickest_mixed_layer_angstrom": 0.0, "contact_atoms": 88, "contact_atoms_over_3.6_angstrom_from_the_semiconductors": 63, "structure_from_the_learned_potential": {"lattice_angstrom": [[6.153, 0.0, 0.0], [0.0, 10.658, 0.0], [-3.081, -5.098, 35.308]], "species": ["Nb", "Nb", "Nb", "Nb", "Nb", "Nb", "Nb", "Nb", "B", "B", "B", "B", "B", "B", "B", "B", "Nb", "Nb", "Nb", "Nb", "Nb", "Nb", "Nb", "Nb", "C", "C", "C", "Si", "Si", "Si", "Si", "Si", "Si", "Si", "Si", "C", "C", "C", "C", "C", "C", "C", "C", "Si", "Si", "Si", "Si", "Si", "Si", "Si", "Si", "C", "C", "C", "C", "C", "C", "C", "C", "Si", "Si", "Si", "Si", "Si", "Si", "Si", "Si", "C", "C", "C", "C", "C", "C", "C", "C", "Si", "Si", "Si", "Si", "Si", "Si", "Si", "Si", "C", "C", "C", "C", "C", "C", "C", "C", "Si", "Si", "Si", "Si", "Si", "Si", "Si", "Si", "C", "C", "C", "C", "C", "C", "C", "C", "Si", "Si", "Si", "Si", "Si", "Si", "Si", "Si", "C", "C", "C", "C", "C", "C", "C", "C", "Si", "Si", "Si", "Si", "Si", "Si", "Si", "Si", "C", "C", "C", "C", "C", "C", "C", "C", "Si", "Si", "Si", "Si", "Si", "Si", "Si", "Si", "Nb", "Nb", "Nb", "Nb", "Nb", "Nb", "Nb", "Nb", "B", "B", "B", "B", "B", "B", "B", "B", "Nb", "Nb", "Nb", "Nb", "Nb", "Nb", "Nb", "Nb", "B", "B", "B", "B", "B", "B", "B", "B", "Nb", "Nb", "Nb", "Nb", "Nb", "Nb", "Nb", "Nb", "B", "B", "B", "B", "B", "B", "B", "B", "Nb", "Nb", "Nb", "Nb", "Nb", "Nb", "Nb", "Nb", "B", "B", "B", "B", "B", "B", "B", "B"], "cartesian_positions_angstrom": [[1.549, 6.015, -13.2], [4.621, 6.015, -13.2], [3.084, 0.654, -13.179], [0.008, 0.653, -13.168], [4.621, 3.029, -12.95], [1.549, 3.029, -12.95], [3.085, 8.352, -12.878], [0.008, 8.348, -12.873], [0.009, 4.613, -12.166], [3.085, 4.591, -12.15], [1.549, 9.884, -12.077], [4.621, 9.885, -12.078], [3.084, 6.37, -11.521], [0.009, 6.334, -11.513], [1.575, 0.95, -11.453], [4.598, 0.95, -11.453], [0.008, 2.442, -10.595], [3.086, 2.522, -10.57], [4.616, 4.97, -10.394], [1.557, 4.968, -10.392], [0.01, 10.22, -10.312], [3.086, 10.215, -10.305], [4.619, 7.703, -10.281], [1.542, 7.705, -10.282], [1.554, 1.09, -9.803], [4.614, 1.09, -9.804], [0.01, 4.063, -9.384], [3.076, 8.823, -7.967], [-0.001, 8.826, -7.967], [1.543, 0.958, -7.927], [4.617, 0.958, -7.928], [3.077, 3.606, -7.928], [1.515, 6.175, -7.889], [4.633, 6.174, -7.888], [0.002, 3.615, -7.666], [0.002, 0.006, -7.38], [3.079, 10.661, -7.381], [1.538, 7.984, -7.295], [4.613, 7.984, -7.295], [3.074, 5.342, -7.211], [4.599, 2.681, -7.207], [1.557, 2.68, -7.205], [-0.002, 5.385, -7.093], [6.154, 5.358, -5.269], [1.539, 7.987, -5.375], [0.001, -0.007, -5.405], [1.554, 2.666, -5.328], [3.077, 5.332, -5.333], [4.614, 7.987, -5.375], [3.078, 10.649, -5.406], [4.602, 2.667, -5.329], [4.603, 6.234, -4.695], [6.153, 8.882, -4.756], [4.615, 0.874, -4.753], [6.154, 3.549, -4.702], [1.55, 6.233, -4.696], [3.076, 8.885, -4.756], [1.54, 0.873, -4.752], [3.078, 3.556, -4.697], [4.615, 6.217, -2.831], [6.153, 8.882, -2.831], [4.615, 0.888, -2.831], [6.153, 3.553, -2.831], [1.538, 6.217, -2.831], [3.077, 8.882, -2.831], [1.538, 0.888, -2.831], [3.077, 3.553, -2.831], [3.077, 7.105, -2.204], [4.615, 9.77, -2.204], [3.077, 1.776, -2.204], [4.615, 4.441, -2.204], [6.153, 7.105, -2.204], [1.538, 9.77, -2.204], [6.153, 1.776, -2.204], [1.538, 4.441, -2.204], [3.077, 7.105, -0.317], [4.615, 9.77, -0.317], [3.077, 1.776, -0.317], [4.615, 4.441, -0.317], [6.153, 7.105, -0.317], [1.538, 9.77, -0.317], [6.153, 1.776, -0.317], [1.538, 4.441, -0.317], [6.153, 5.329, 0.307], [1.538, 7.993, 0.307], [0.0, 0.0, 0.307], [1.538, 2.664, 0.307], [3.077, 5.329, 0.307], [4.615, 7.993, 0.307], [3.077, 10.658, 0.307], [4.615, 2.664, 0.307], [6.153, 5.329, 2.2], [1.538, 7.993, 2.2], [0.0, 0.0, 2.2], [1.538, 2.664, 2.2], [3.077, 5.329, 2.2], [4.615, 7.993, 2.2], [3.077, 10.658, 2.2], [4.615, 2.664, 2.2], [3.077, 7.105, 2.831], [4.615, 9.77, 2.831], [3.077, 1.776, 2.831], [4.615, 4.441, 2.831], [6.153, 7.105, 2.831], [1.538, 9.77, 2.831], [6.153, 1.776, 2.831], [1.538, 4.441, 2.831], [3.077, 7.109, 4.739], [4.615, 9.752, 4.732], [3.077, 1.77, 4.691], [4.616, 4.451, 4.699], [6.153, 7.108, 4.739], [1.538, 9.753, 4.732], [6.153, 1.772, 4.693], [1.537, 4.452, 4.699], [4.615, 6.219, 5.383], [6.153, 8.875, 5.412], [4.615, 0.879, 5.314], [6.154, 3.556, 5.302], [1.538, 6.22, 5.383], [3.076, 8.876, 5.413], [1.538, 0.88, 5.314], [3.077, 3.556, 5.289], [3.077, 3.545, 7.136], [0.0, 3.546, 7.158], [1.537, 0.888, 7.174], [4.615, 0.888, 7.174], [1.538, 6.214, 7.281], [4.615, 6.213, 7.281], [-0.001, 8.882, 7.335], [3.076, 8.881, 7.339], [4.619, 2.666, 7.735], [1.536, 2.665, 7.736], [3.077, 5.284, 7.854], [0.0, 5.287, 7.862], [3.076, 0.042, 7.86], [-0.0, 0.044, 7.862], [1.536, 7.978, 7.986], [4.615, 7.978, 7.986], [4.484, 2.631, 9.579], [1.686, 2.632, 9.579], [3.08, 4.977, 9.694], [0.004, 5.046, 9.703], [3.08, 0.494, 9.705], [0.003, 0.443, 9.708], [1.527, 7.955, 9.898], [4.622, 7.955, 9.898], [3.076, 9.389, 11.625], [-0.0, 9.383, 11.632], [4.622, 4.118, 11.639], [1.534, 4.119, 11.639], [3.078, 6.617, 11.746], [0.002, 6.628, 11.754], [1.533, 1.24, 11.76], [4.624, 1.24, 11.761], [3.076, 2.731, 12.788], [0.0, 2.731, 12.793], [4.611, 8.058, 12.851], [1.541, 8.058, 12.851], [4.615, 9.798, 13.38], [1.542, 9.798, 13.38], [3.079, 4.476, 13.397], [0.002, 4.477, 13.405], [3.078, 0.689, 14.224], [0.002, 0.687, 14.225], [1.542, 6.022, 14.232], [4.616, 6.022, 14.232], [4.616, 3.051, 14.492], [1.541, 3.05, 14.492], [0.001, 8.386, 14.513], [3.077, 8.386, 14.514], [3.078, 4.604, 15.341], [0.002, 4.604, 15.342], [4.616, 9.942, 15.346], [1.54, 9.942, 15.346], [3.08, 6.323, 16.025], [0.003, 6.323, 16.025], [4.618, 1.0, 16.022], [1.541, 1.0, 16.022], [3.079, 2.541, 16.887], [0.002, 2.541, 16.887], [4.617, 7.866, 16.892], [1.54, 7.866, 16.892], [3.079, 10.234, 17.106], [0.002, 10.234, 17.106], [4.617, 4.899, 17.108], [1.541, 4.899, 17.108], [3.079, 6.437, 17.965], [0.002, 6.437, 17.965], [4.617, 1.117, 17.966], [1.541, 1.117, 17.966], [3.08, 8.168, 18.654], [0.003, 8.167, 18.654], [4.618, 2.849, 18.657], [1.542, 2.849, 18.657], [3.079, 4.382, 19.529], [0.003, 4.382, 19.528], [4.618, 9.715, 19.5], [1.541, 9.715, 19.5], [3.08, 1.425, 19.73], [0.003, 1.426, 19.728], [4.617, 6.739, 19.733], [1.542, 6.739, 19.733], [3.08, 8.284, 20.578], [0.003, 8.282, 20.577], [4.617, 2.961, 20.612], [1.542, 2.961, 20.612], [3.08, 10.022, 21.26], [0.004, 10.02, 21.261], [4.617, 4.667, 21.299], [1.544, 4.667, 21.298]]}, "structure_relaxed_in_r2scan": {"lattice_angstrom": [[6.153, 0.0, 0.0], [0.0, 10.658, 0.0], [-3.078, -5.121, 35.347]], "species": ["Nb", "Nb", "Nb", "Nb", "Nb", "Nb", "Nb", "Nb", "B", "B", "B", "B", "B", "B", "B", "B", "Nb", "Nb", "Nb", "Nb", "Nb", "Nb", "Nb", "Nb", "C", "C", "C", "Si", "Si", "Si", "Si", "Si", "Si", "Si", "Si", "C", "C", "C", "C", "C", "C", "C", "C", "Si", "Si", "Si", "Si", "Si", "Si", "Si", "Si", "C", "C", "C", "C", "C", "C", "C", "C", "Si", "Si", "Si", "Si", "Si", "Si", "Si", "Si", "C", "C", "C", "C", "C", "C", "C", "C", "Si", "Si", "Si", "Si", "Si", "Si", "Si", "Si", "C", "C", "C", "C", "C", "C", "C", "C", "Si", "Si", "Si", "Si", "Si", "Si", "Si", "Si", "C", "C", "C", "C", "C", "C", "C", "C", "Si", "Si", "Si", "Si", "Si", "Si", "Si", "Si", "C", "C", "C", "C", "C", "C", "C", "C", "Si", "Si", "Si", "Si", "Si", "Si", "Si", "Si", "C", "C", "C", "C", "C", "C", "C", "C", "Si", "Si", "Si", "Si", "Si", "Si", "Si", "Si", "Nb", "Nb", "Nb", "Nb", "Nb", "Nb", "Nb", "Nb", "B", "B", "B", "B", "B", "B", "B", "B", "Nb", "Nb", "Nb", "Nb", "Nb", "Nb", "Nb", "Nb", "B", "B", "B", "B", "B", "B", "B", "B", "Nb", "Nb", "Nb", "Nb", "Nb", "Nb", "Nb", "Nb", "B", "B", "B", "B", "B", "B", "B", "B", "Nb", "Nb", "Nb", "Nb", "Nb", "Nb", "Nb", "Nb", "B", "B", "B", "B", "B", "B", "B", "B"], "cartesian_positions_angstrom": [[1.541, 6.003, -13.238], [4.616, 6.003, -13.238], [3.078, 0.654, -13.206], [0.002, 0.659, -13.177], [4.61, 3.048, -13.0], [1.547, 3.048, -13.0], [3.078, 8.376, -12.935], [0.002, 8.372, -12.927], [0.002, 4.612, -12.178], [3.078, 4.603, -12.168], [1.548, 9.874, -12.08], [4.609, 9.874, -12.08], [3.078, 6.396, -11.59], [0.002, 6.338, -11.558], [1.572, 0.944, -11.47], [4.585, 0.944, -11.47], [0.002, 2.463, -10.638], [3.078, 2.558, -10.632], [4.608, 5.0, -10.423], [1.548, 5.0, -10.423], [0.002, 10.213, -10.336], [3.078, 10.222, -10.327], [4.627, 7.73, -10.421], [1.53, 7.73, -10.421], [1.54, 1.112, -9.823], [4.616, 1.112, -9.823], [0.001, 4.077, -9.399], [3.077, 8.826, -7.972], [0.0, 8.819, -7.968], [1.533, 0.952, -7.934], [4.622, 0.952, -7.934], [3.077, 3.581, -7.938], [1.518, 6.18, -7.897], [4.637, 6.18, -7.897], [0.001, 3.616, -7.675], [0.001, -0.003, -7.364], [3.077, 10.665, -7.371], [1.542, 7.977, -7.271], [4.612, 7.977, -7.271], [3.077, 5.33, -7.22], [4.607, 2.674, -7.211], [1.547, 2.673, -7.211], [0.001, 5.384, -7.095], [6.153, 5.357, -5.276], [1.541, 7.983, -5.367], [0.0, -0.013, -5.401], [1.55, 2.662, -5.337], [3.077, 5.327, -5.34], [4.613, 7.984, -5.367], [3.078, 10.647, -5.404], [4.604, 2.663, -5.337], [4.603, 6.228, -4.69], [6.154, 8.881, -4.743], [4.615, 0.874, -4.746], [6.154, 3.55, -4.702], [1.551, 6.227, -4.69], [3.076, 8.885, -4.744], [1.539, 0.872, -4.746], [3.077, 3.551, -4.701], [4.615, 6.217, -2.831], [6.153, 8.882, -2.831], [4.615, 0.888, -2.831], [6.153, 3.553, -2.831], [1.538, 6.217, -2.831], [3.077, 8.882, -2.831], [1.538, 0.888, -2.831], [3.077, 3.553, -2.831], [3.077, 7.105, -2.204], [4.615, 9.77, -2.204], [3.077, 1.776, -2.204], [4.615, 4.441, -2.204], [6.153, 7.105, -2.204], [1.538, 9.77, -2.204], [6.153, 1.776, -2.204], [1.538, 4.441, -2.204], [3.077, 7.105, -0.317], [4.615, 9.77, -0.317], [3.077, 1.776, -0.317], [4.615, 4.441, -0.317], [6.153, 7.105, -0.317], [1.538, 9.77, -0.317], [6.153, 1.776, -0.317], [1.538, 4.441, -0.317], [6.153, 5.329, 0.307], [1.538, 7.993, 0.307], [0.0, 0.0, 0.307], [1.538, 2.664, 0.307], [3.077, 5.329, 0.307], [4.615, 7.993, 0.307], [3.077, 10.658, 0.307], [4.615, 2.664, 0.307], [6.153, 5.329, 2.2], [1.538, 7.993, 2.2], [0.0, 0.0, 2.2], [1.538, 2.664, 2.2], [3.077, 5.329, 2.2], [4.615, 7.993, 2.2], [3.077, 10.658, 2.2], [4.615, 2.664, 2.2], [3.077, 7.105, 2.831], [4.615, 9.77, 2.831], [3.077, 1.776, 2.831], [4.615, 4.441, 2.831], [6.153, 7.105, 2.831], [1.538, 9.77, 2.831], [6.153, 1.776, 2.831], [1.538, 4.441, 2.831], [3.077, 7.11, 4.746], [4.615, 9.754, 4.736], [3.077, 1.772, 4.694], [4.617, 4.455, 4.705], [6.154, 7.11, 4.746], [1.539, 9.754, 4.736], [6.154, 1.774, 4.697], [1.537, 4.454, 4.705], [4.615, 6.219, 5.384], [6.153, 8.879, 5.408], [4.615, 0.882, 5.309], [6.153, 3.557, 5.304], [1.538, 6.219, 5.384], [3.077, 8.878, 5.408], [1.538, 0.882, 5.309], [3.077, 3.556, 5.29], [3.077, 3.552, 7.143], [0.001, 3.553, 7.167], [1.537, 0.89, 7.173], [4.617, 0.89, 7.173], [1.538, 6.224, 7.297], [4.616, 6.224, 7.297], [0.0, 8.885, 7.347], [3.077, 8.881, 7.347], [4.615, 2.664, 7.74], [1.54, 2.664, 7.74], [3.077, 5.286, 7.86], [0.0, 5.293, 7.871], [3.077, 0.047, 7.853], [0.0, 0.053, 7.861], [1.538, 7.983, 7.988], [4.616, 7.984, 7.988], [4.504, 2.604, 9.591], [1.652, 2.604, 9.591], [3.077, 4.923, 9.698], [0.0, 4.999, 9.72], [3.077, 0.502, 9.695], [0.0, 0.497, 9.711], [1.526, 8.01, 9.937], [4.627, 8.01, 9.937], [3.077, 9.426, 11.613], [0.0, 9.412, 11.62], [4.623, 4.105, 11.646], [1.532, 4.104, 11.646], [3.077, 6.578, 11.755], [0.0, 6.598, 11.779], [1.53, 1.242, 11.744], [4.625, 1.242, 11.744], [3.077, 2.728, 12.794], [0.001, 2.726, 12.807], [4.609, 8.056, 12.799], [1.545, 8.056, 12.799], [4.616, 9.792, 13.353], [1.539, 9.792, 13.353], [3.077, 4.454, 13.392], [0.001, 4.459, 13.396], [3.077, 0.68, 14.207], [0.001, 0.68, 14.2], [1.54, 6.01, 14.224], [4.615, 6.01, 14.224], [4.615, 3.06, 14.491], [1.54, 3.06, 14.491], [0.001, 8.394, 14.466], [3.077, 8.396, 14.466], [3.077, 4.606, 15.35], [0.001, 4.604, 15.349], [4.616, 9.942, 15.338], [1.539, 9.942, 15.338], [3.077, 6.319, 16.003], [0.001, 6.318, 16.0], [4.617, 0.993, 15.987], [1.538, 0.993, 15.987], [3.077, 2.525, 16.873], [0.001, 2.523, 16.874], [4.616, 7.851, 16.883], [1.539, 7.851, 16.883], [3.077, 10.234, 17.084], [0.001, 10.234, 17.086], [4.616, 4.904, 17.098], [1.538, 4.904, 17.098], [3.077, 6.432, 17.972], [0.001, 6.433, 17.975], [4.615, 1.111, 17.971], [1.54, 1.111, 17.971], [3.077, 8.158, 18.634], [0.001, 8.16, 18.632], [4.616, 2.84, 18.624], [1.539, 2.84, 18.624], [3.077, 4.36, 19.534], [0.001, 4.361, 19.532], [4.616, 9.695, 19.497], [1.539, 9.695, 19.497], [3.077, 1.427, 19.718], [0.001, 1.425, 19.716], [4.616, 6.738, 19.726], [1.539, 6.738, 19.726], [3.077, 8.272, 20.582], [0.001, 8.267, 20.582], [4.616, 2.946, 20.64], [1.539, 2.946, 20.64], [3.077, 9.991, 21.242], [0.001, 9.996, 21.242], [4.613, 4.652, 21.292], [1.542, 4.652, 21.292]]}}, {"contact_face": "(001)", "contact_strains_percent": [5.5, -3.1], "area_angstrom2": 73.8, "formula": "C72B34Nb40Si82", "electron_barrier_eV": 1.63, "hole_barrier_eV": 1.28, "interface_energy_J_per_m2": 3.4, "rough_electron_barrier_at_the_opposite_face_eV": 1.0, "k_mesh": [4, 4, 1], "largest_force_eV_per_angstrom": 0.092, "relaxation_settled": true, "thickest_mixed_layer_angstrom": 0.0, "contact_atoms": 74, "contact_atoms_over_3.6_angstrom_from_the_semiconductors": 48, "structure_from_the_learned_potential": {"lattice_angstrom": [[9.23, 0.0, 0.0], [4.615, 7.993, 0.0], [0.946, -1.32, 35.113]], "species": ["Nb", "Nb", "Nb", "Nb", "Nb", "B", "B", "B", "B", "B", "Nb", "Nb", "B", "B", "B", "Nb", "B", "B", "Nb", "Nb", "Nb", "B", "Nb", "B", "Nb", "B", "Nb", "Nb", "Si", "Si", "Si", "Si", "Si", "Si", "Si", "Si", "Si", "Si", "C", "C", "C", "C", "C", "C", "C", "C", "C", "Si", "Si", "Si", "Si", "Si", "Si", "Si", "Si", "Si", "C", "C", "C", "C", "C", "C", "C", "C", "C", "Si", "Si", "Si", "Si", "Si", "Si", "Si", "Si", "Si", "C", "C", "C", "C", "C", "C", "C", "C", "C", "Si", "Si", "Si", "Si", "Si", "Si", "Si", "Si", "Si", "C", "C", "C", "C", "C", "C", "C", "C", "C", "Si", "Si", "Si", "Si", "Si", "Si", "Si", "Si", "Si", "C", "C", "C", "C", "C", "C", "C", "C", "C", "Si", "Si", "Si", "Si", "Si", "Si", "Si", "Si", "Si", "C", "C", "C", "C", "C", "C", "C", "C", "C", "Si", "Si", "Si", "Si", "Si", "Si", "Si", "Si", "Si", "C", "C", "C", "C", "C", "C", "C", "C", "C", "Si", "Si", "Si", "Si", "Si", "Si", "Si", "Si", "Si", "C", "C", "C", "C", "C", "C", "C", "C", "C", "Si", "Si", "Si", "Si", "Si", "Si", "Si", "Si", "Si", "Nb", "Nb", "Nb", "Nb", "Nb", "B", "Nb", "Nb", "Nb", "Nb", "Nb", "B", "B", "B", "B", "B", "B", "B", "B", "B", "B", "Nb", "Nb", "Nb", "Nb", "Nb", "Nb", "Nb", "Nb", "Nb", "Nb", "B", "B", "B", "B", "B", "Nb", "Nb", "Nb", "Nb", "Nb", "B", "B", "B", "B", "B"], "cartesian_positions_angstrom": [[7.128, 0.984, -15.746], [9.902, 2.584, -15.741], [6.193, 5.767, -15.743], [8.969, 7.359, -15.733], [3.414, 4.172, -15.732], [8.515, 4.979, -15.749], [5.72, 3.373, -15.748], [11.3, 6.585, -15.719], [2.94, 1.751, -15.724], [0.182, 0.2, -15.716], [4.751, 1.79, -14.198], [7.568, 3.434, -14.199], [5.179, 4.252, -14.204], [8.898, 1.125, -14.172], [7.99, 5.834, -14.193], [13.095, 6.631, -14.122], [2.476, 2.607, -14.126], [10.825, 7.522, -14.131], [1.918, 0.264, -14.068], [10.308, 5.134, -14.082], [8.976, 7.38, -12.706], [8.433, 5.024, -12.657], [6.236, 5.668, -12.651], [2.919, 1.737, -12.613], [9.854, 2.753, -12.626], [11.364, 6.693, -12.606], [3.372, 4.079, -12.51], [7.304, 0.954, -12.466], [5.81, 3.149, -12.389], [3.042, 1.766, -10.523], [12.216, 7.017, -10.489], [7.707, 4.553, -10.465], [10.794, 4.442, -10.454], [9.185, 1.681, -10.412], [6.207, 7.099, -10.409], [4.737, 4.504, -10.332], [6.091, 1.835, -10.284], [9.223, 7.078, -10.217], [9.226, 3.527, -9.905], [3.133, 3.562, -9.868], [7.62, 0.834, -9.846], [4.599, 6.275, -9.776], [1.536, 0.88, -9.79], [4.567, 0.919, -9.747], [10.754, 6.165, -9.7], [6.22, 3.594, -9.67], [7.687, 6.225, -9.623], [9.237, 3.546, -7.932], [3.105, 3.567, -7.923], [7.669, 0.869, -7.903], [1.546, 0.889, -7.895], [4.614, 6.239, -7.877], [4.589, 0.9, -7.855], [10.769, 6.195, -7.839], [6.176, 3.574, -7.818], [7.682, 6.215, -7.794], [1.555, 2.677, -7.307], [9.222, 0.018, -7.271], [7.713, 2.65, -7.274], [4.62, 2.676, -7.25], [3.09, 5.326, -7.254], [10.755, 7.991, -7.257], [9.23, 5.301, -7.238], [3.067, 0.012, -7.222], [6.135, 5.343, -7.208], [-0.003, 0.007, -5.36], [1.544, 2.67, -5.377], [3.083, 5.326, -5.353], [3.074, 0.007, -5.338], [4.615, 2.668, -5.35], [6.147, 5.335, -5.33], [6.151, 0.001, -5.352], [7.703, 2.658, -5.359], [9.232, 5.316, -5.345], [7.69, 0.887, -4.726], [9.236, 3.544, -4.725], [10.77, 6.215, -4.726], [1.534, 0.896, -4.728], [3.076, 3.552, -4.725], [4.61, 6.225, -4.717], [4.616, 0.891, -4.72], [6.16, 3.549, -4.725], [7.695, 6.218, -4.717], [7.692, 0.888, -2.831], [9.23, 3.553, -2.831], [10.768, 6.217, -2.831], [1.538, 0.888, -2.831], [3.077, 3.553, -2.831], [4.615, 6.217, -2.831], [4.615, 0.888, -2.831], [6.153, 3.553, -2.831], [7.692, 6.217, -2.831], [6.153, 1.776, -2.204], [7.692, 4.441, -2.204], [9.23, 7.105, -2.204], [9.23, 1.776, -2.204], [10.768, 4.441, -2.204], [12.307, 7.105, -2.204], [3.077, 1.776, -2.204], [4.615, 4.441, -2.204], [6.153, 7.105, -2.204], [6.153, 1.776, -0.317], [7.692, 4.441, -0.317], [9.23, 7.105, -0.317], [9.23, 1.776, -0.317], [10.768, 4.441, -0.317], [12.307, 7.105, -0.317], [3.077, 1.776, -0.317], [4.615, 4.441, -0.317], [6.153, 7.105, -0.317], [0.0, 0.0, 0.307], [1.538, 2.664, 0.307], [3.077, 5.329, 0.307], [3.077, 0.0, 0.307], [4.615, 2.664, 0.307], [6.153, 5.329, 0.307], [6.153, 0.0, 0.307], [7.692, 2.664, 0.307], [9.23, 5.329, 0.307], [0.0, 0.0, 2.2], [1.538, 2.664, 2.2], [3.077, 5.329, 2.2], [3.077, 0.0, 2.2], [4.615, 2.664, 2.2], [6.153, 5.329, 2.2], [6.153, 0.0, 2.2], [7.692, 2.664, 2.2], [9.23, 5.329, 2.2], [6.153, 1.776, 2.831], [7.692, 4.441, 2.831], [9.23, 7.105, 2.831], [9.23, 1.776, 2.831], [10.768, 4.441, 2.831], [12.307, 7.105, 2.831], [3.077, 1.776, 2.831], [4.615, 4.441, 2.831], [6.153, 7.105, 2.831], [6.164, 1.78, 4.712], [7.691, 4.446, 4.732], [9.23, 7.116, 4.72], [9.238, 1.779, 4.721], [10.752, 4.432, 4.721], [12.311, 7.095, 4.72], [3.076, 1.775, 4.716], [4.604, 4.436, 4.715], [6.162, 7.094, 4.723], [7.71, 0.883, 5.33], [9.215, 3.553, 5.387], [10.755, 6.207, 5.328], [1.54, 0.874, 5.339], [3.062, 3.548, 5.345], [4.625, 6.206, 5.354], [4.626, 0.911, 5.341], [6.141, 3.554, 5.337], [7.709, 6.222, 5.378], [10.751, 6.2, 7.207], [7.717, 0.871, 7.212], [6.122, 3.567, 7.22], [1.552, 0.86, 7.225], [3.035, 3.547, 7.239], [4.644, 0.939, 7.234], [4.647, 6.188, 7.252], [7.736, 6.234, 7.294], [9.187, 3.541, 7.313], [10.788, 7.985, 7.751], [12.296, 5.33, 7.799], [10.727, 2.625, 7.826], [3.135, 0.042, 7.834], [7.613, 2.628, 7.854], [6.209, 5.324, 7.87], [4.645, 7.951, 7.883], [4.57, 2.729, 7.915], [9.247, 5.321, 7.984], [11.09, 7.775, 9.569], [12.134, 5.625, 9.633], [3.258, 0.517, 9.667], [1.606, 2.262, 9.674], [7.118, 2.721, 9.696], [6.553, 5.06, 9.746], [13.554, 7.798, 9.783], [4.368, 2.835, 9.901], [9.218, 5.294, 9.981], [5.452, 0.976, 11.438], [4.698, 5.473, 11.479], [11.187, 3.993, 11.466], [8.731, 2.022, 11.46], [7.474, 6.88, 11.517], [5.23, 7.769, 11.61], [7.164, 4.346, 12.922], [9.867, 6.043, 12.936], [4.364, 2.894, 13.0], [1.647, 1.268, 13.041], [12.631, 7.689, 13.054], [5.699, 6.916, 13.09], [9.477, 3.632, 13.086], [6.75, 1.998, 13.086], [3.9, 0.425, 13.107], [12.213, 5.282, 13.123], [8.926, 4.542, 14.564], [6.178, 2.938, 14.588], [11.68, 6.144, 14.609], [3.414, 1.337, 14.62], [5.233, 7.757, 14.625], [4.799, 5.328, 14.611], [7.552, 6.908, 14.608], [5.703, 0.526, 14.614], [8.504, 2.122, 14.622], [11.262, 3.742, 14.629], [9.906, 6.044, 16.195], [12.676, 7.644, 16.203], [1.616, 1.256, 16.203], [4.38, 2.85, 16.198], [7.144, 4.446, 16.176], [3.906, 0.449, 16.211], [6.675, 2.06, 16.197], [9.451, 3.664, 16.202], [12.217, 5.264, 16.215], [5.75, 6.863, 16.209], [11.257, 3.74, 17.8], [4.792, 5.336, 17.791], [7.55, 6.921, 17.801], [5.704, 0.533, 17.784], [8.478, 2.14, 17.777], [3.412, 1.32, 17.791], [6.17, 2.927, 17.776], [8.943, 4.528, 17.776], [11.717, 6.127, 17.791], [5.255, 7.73, 17.789]]}, "structure_relaxed_in_r2scan": {"lattice_angstrom": [[9.23, 0.0, 0.0], [4.615, 7.993, 0.0], [0.957, -1.282, 35.079]], "species": ["Nb", "Nb", "Nb", "Nb", "Nb", "B", "B", "B", "B", "B", "Nb", "Nb", "B", "B", "B", "Nb", "B", "B", "Nb", "Nb", "Nb", "B", "Nb", "B", "Nb", "B", "Nb", "Nb", "Si", "Si", "Si", "Si", "Si", "Si", "Si", "Si", "Si", "Si", "C", "C", "C", "C", "C", "C", "C", "C", "C", "Si", "Si", "Si", "Si", "Si", "Si", "Si", "Si", "Si", "C", "C", "C", "C", "C", "C", "C", "C", "C", "Si", "Si", "Si", "Si", "Si", "Si", "Si", "Si", "Si", "C", "C", "C", "C", "C", "C", "C", "C", "C", "Si", "Si", "Si", "Si", "Si", "Si", "Si", "Si", "Si", "C", "C", "C", "C", "C", "C", "C", "C", "C", "Si", "Si", "Si", "Si", "Si", "Si", "Si", "Si", "Si", "C", "C", "C", "C", "C", "C", "C", "C", "C", "Si", "Si", "Si", "Si", "Si", "Si", "Si", "Si", "Si", "C", "C", "C", "C", "C", "C", "C", "C", "C", "Si", "Si", "Si", "Si", "Si", "Si", "Si", "Si", "Si", "C", "C", "C", "C", "C", "C", "C", "C", "C", "Si", "Si", "Si", "Si", "Si", "Si", "Si", "Si", "Si", "C", "C", "C", "C", "C", "C", "C", "C", "C", "Si", "Si", "Si", "Si", "Si", "Si", "Si", "Si", "Si", "Nb", "Nb", "Nb", "Nb", "Nb", "B", "Nb", "Nb", "Nb", "Nb", "Nb", "B", "B", "B", "B", "B", "B", "B", "B", "B", "B", "Nb", "Nb", "Nb", "Nb", "Nb", "Nb", "Nb", "Nb", "Nb", "Nb", "B", "B", "B", "B", "B", "Nb", "Nb", "Nb", "Nb", "Nb", "B", "B", "B", "B", "B"], "cartesian_positions_angstrom": [[7.126, 0.923, -15.752], [9.885, 2.527, -15.737], [6.191, 5.711, -15.735], [8.963, 7.312, -15.736], [3.412, 4.112, -15.722], [8.503, 4.942, -15.732], [5.716, 3.323, -15.738], [11.283, 6.546, -15.713], [2.919, 1.72, -15.719], [0.171, 0.147, -15.711], [4.746, 1.739, -14.223], [7.572, 3.397, -14.187], [5.176, 4.172, -14.211], [8.889, 1.074, -14.178], [7.985, 5.777, -14.197], [13.079, 6.578, -14.118], [2.472, 2.552, -14.146], [10.814, 7.477, -14.146], [1.894, 0.187, -14.045], [10.315, 5.092, -14.068], [8.967, 7.344, -12.747], [8.433, 4.998, -12.633], [6.219, 5.59, -12.677], [2.921, 1.681, -12.627], [9.832, 2.707, -12.656], [11.304, 6.684, -12.597], [3.4, 3.976, -12.499], [7.335, 0.9, -12.478], [5.805, 3.036, -12.388], [3.049, 1.771, -10.527], [12.227, 7.007, -10.458], [7.701, 4.585, -10.474], [10.799, 4.445, -10.463], [9.191, 1.697, -10.388], [6.182, 7.079, -10.456], [4.758, 4.576, -10.367], [6.081, 1.863, -10.271], [9.233, 7.094, -10.268], [9.226, 3.546, -9.908], [3.146, 3.577, -9.876], [7.616, 0.85, -9.852], [4.581, 6.303, -9.711], [1.539, 0.88, -9.802], [4.574, 0.938, -9.74], [10.756, 6.163, -9.707], [6.22, 3.628, -9.674], [7.698, 6.249, -9.632], [9.239, 3.559, -7.929], [3.113, 3.576, -7.928], [7.67, 0.876, -7.89], [1.547, 0.892, -7.904], [4.604, 6.256, -7.847], [4.591, 0.914, -7.856], [10.77, 6.195, -7.846], [6.176, 3.594, -7.819], [7.685, 6.231, -7.808], [1.558, 2.684, -7.313], [9.223, 0.036, -7.253], [7.711, 2.66, -7.275], [4.626, 2.689, -7.243], [3.085, 5.329, -7.238], [10.753, 7.993, -7.261], [9.228, 5.313, -7.237], [3.07, 0.022, -7.222], [6.139, 5.359, -7.202], [-0.003, 0.016, -5.353], [1.546, 2.675, -5.379], [3.081, 5.328, -5.348], [3.074, 0.012, -5.34], [4.616, 2.676, -5.349], [6.147, 5.342, -5.329], [6.149, 0.003, -5.353], [7.703, 2.664, -5.359], [9.231, 5.322, -5.346], [7.687, 0.892, -4.725], [9.236, 3.55, -4.727], [10.769, 6.219, -4.725], [1.536, 0.901, -4.726], [3.077, 3.555, -4.722], [4.61, 6.23, -4.715], [4.617, 0.896, -4.721], [6.161, 3.556, -4.723], [7.695, 6.223, -4.716], [7.692, 0.888, -2.831], [9.23, 3.553, -2.831], [10.768, 6.217, -2.831], [1.538, 0.888, -2.831], [3.077, 3.553, -2.831], [4.615, 6.217, -2.831], [4.615, 0.888, -2.831], [6.153, 3.553, -2.831], [7.692, 6.217, -2.831], [6.153, 1.776, -2.204], [7.692, 4.441, -2.204], [9.23, 7.105, -2.204], [9.23, 1.776, -2.204], [10.768, 4.441, -2.204], [12.307, 7.105, -2.204], [3.077, 1.776, -2.204], [4.615, 4.441, -2.204], [6.153, 7.105, -2.204], [6.153, 1.776, -0.317], [7.692, 4.441, -0.317], [9.23, 7.105, -0.317], [9.23, 1.776, -0.317], [10.768, 4.441, -0.317], [12.307, 7.105, -0.317], [3.077, 1.776, -0.317], [4.615, 4.441, -0.317], [6.153, 7.105, -0.317], [0.0, 0.0, 0.307], [1.538, 2.664, 0.307], [3.077, 5.329, 0.307], [3.077, 0.0, 0.307], [4.615, 2.664, 0.307], [6.153, 5.329, 0.307], [6.153, 0.0, 0.307], [7.692, 2.664, 0.307], [9.23, 5.329, 0.307], [0.0, 0.0, 2.2], [1.538, 2.664, 2.2], [3.077, 5.329, 2.2], [3.077, 0.0, 2.2], [4.615, 2.664, 2.2], [6.153, 5.329, 2.2], [6.153, 0.0, 2.2], [7.692, 2.664, 2.2], [9.23, 5.329, 2.2], [6.153, 1.776, 2.831], [7.692, 4.441, 2.831], [9.23, 7.105, 2.831], [9.23, 1.776, 2.831], [10.768, 4.441, 2.831], [12.307, 7.105, 2.831], [3.077, 1.776, 2.831], [4.615, 4.441, 2.831], [6.153, 7.105, 2.831], [6.162, 1.782, 4.713], [7.691, 4.45, 4.734], [9.23, 7.117, 4.718], [9.235, 1.783, 4.726], [10.751, 4.432, 4.722], [12.318, 7.1, 4.719], [3.075, 1.776, 4.72], [4.604, 4.437, 4.717], [6.163, 7.098, 4.725], [7.709, 0.886, 5.332], [9.212, 3.559, 5.39], [10.761, 6.212, 5.31], [1.535, 0.875, 5.342], [3.06, 3.548, 5.343], [4.629, 6.208, 5.352], [4.627, 0.911, 5.338], [6.141, 3.557, 5.33], [7.71, 6.227, 5.374], [10.766, 6.212, 7.175], [7.712, 0.88, 7.213], [6.126, 3.571, 7.211], [1.544, 0.868, 7.232], [3.033, 3.544, 7.236], [4.64, 0.94, 7.229], [4.651, 6.19, 7.25], [7.741, 6.249, 7.293], [9.189, 3.554, 7.322], [10.79, 7.99, 7.76], [12.298, 5.329, 7.784], [10.717, 2.63, 7.84], [3.132, 0.056, 7.842], [7.61, 2.635, 7.862], [6.219, 5.325, 7.866], [4.63, 7.949, 7.897], [4.573, 2.73, 7.902], [9.271, 5.351, 7.962], [11.03, 7.71, 9.579], [12.109, 5.565, 9.613], [3.201, 0.529, 9.684], [1.554, 2.284, 9.695], [7.116, 2.694, 9.712], [6.507, 5.069, 9.752], [13.537, 7.802, 9.796], [4.472, 2.824, 9.892], [9.469, 5.549, 9.941], [5.434, 0.972, 11.443], [4.656, 5.488, 11.49], [11.202, 3.984, 11.513], [8.724, 2.013, 11.538], [7.443, 6.844, 11.538], [5.179, 7.784, 11.636], [7.155, 4.372, 12.998], [9.879, 6.015, 12.96], [4.364, 2.884, 13.039], [1.658, 1.251, 13.064], [12.604, 7.691, 13.083], [5.685, 6.89, 13.1], [9.482, 3.628, 13.103], [6.741, 1.994, 13.086], [3.886, 0.406, 13.098], [12.214, 5.284, 13.142], [8.945, 4.518, 14.593], [6.185, 2.908, 14.606], [11.691, 6.121, 14.628], [3.424, 1.313, 14.629], [5.237, 7.729, 14.629], [4.787, 5.324, 14.63], [7.551, 6.906, 14.624], [5.695, 0.528, 14.626], [8.488, 2.128, 14.651], [11.257, 3.729, 14.643], [9.915, 6.028, 16.189], [12.677, 7.634, 16.202], [1.615, 1.237, 16.202], [4.381, 2.829, 16.199], [7.148, 4.43, 16.183], [3.896, 0.45, 16.214], [6.669, 2.055, 16.207], [9.443, 3.669, 16.214], [12.215, 5.261, 16.217], [5.739, 6.866, 16.21], [11.256, 3.731, 17.792], [4.788, 5.324, 17.783], [7.548, 6.922, 17.794], [5.699, 0.527, 17.772], [8.476, 2.138, 17.778], [3.417, 1.3, 17.781], [6.18, 2.898, 17.768], [8.952, 4.501, 17.762], [11.73, 6.095, 17.777], [5.262, 7.698, 17.77]]}}, {"contact_face": "(110)", "contact_strains_percent": [5.8, -5.8], "area_angstrom2": 73.8, "formula": "C72B41Nb49Si82", "electron_barrier_eV": 1.19, "hole_barrier_eV": 1.72, "interface_energy_J_per_m2": 2.81, "rough_electron_barrier_at_the_opposite_face_eV": 1.09, "k_mesh": [6, 2, 1], "largest_force_eV_per_angstrom": 0.107, "relaxation_settled": true, "thickest_mixed_layer_angstrom": 0.3, "contact_atoms": 90, "contact_atoms_over_3.6_angstrom_from_the_semiconductors": 66, "structure_from_the_learned_potential": {"lattice_angstrom": [[4.615, 2.664, 0.0], [-9.23, 10.658, 0.0], [-1.84, 2.71, 37.037]], "species": ["Nb", "Nb", "Nb", "Nb", "Nb", "B", "B", "B", "B", "B", "B", "B", "B", "B", "B", "Nb", "Nb", "Nb", "Nb", "Nb", "Si", "Nb", "Nb", "Nb", "Nb", "Si", "Si", "Si", "Si", "Si", "Si", "Si", "Si", "Si", "C", "C", "C", "C", "C", "C", "C", "C", "C", "Si", "Si", "Si", "Si", "Si", "Si", "Si", "Si", "Si", "C", "C", "C", "C", "C", "C", "C", "C", "C", "Si", "Si", "Si", "Si", "Si", "Si", "Si", "Si", "Si", "C", "C", "C", "C", "C", "C", "C", "C", "C", "Si", "Si", "Si", "Si", "Si", "Si", "Si", "Si", "Si", "C", "C", "C", "C", "C", "C", "C", "C", "C", "Si", "Si", "Si", "Si", "Si", "Si", "Si", "Si", "Si", "C", "C", "C", "C", "C", "C", "C", "C", "C", "Si", "Si", "Si", "Si", "Si", "Si", "Si", "Si", "Si", "C", "C", "C", "C", "C", "C", "C", "C", "C", "Si", "Si", "Si", "Si", "Si", "Si", "Si", "Si", "Si", "C", "C", "C", "C", "C", "C", "C", "C", "C", "Si", "Si", "Si", "Si", "Si", "Si", "Si", "Si", "Si", "C", "C", "C", "C", "C", "C", "C", "C", "C", "Si", "Si", "Si", "Si", "Si", "Si", "Si", "Si", "Si", "B", "Nb", "Nb", "Nb", "Nb", "Nb", "Nb", "Nb", "Nb", "Nb", "Nb", "B", "B", "B", "B", "B", "B", "B", "B", "B", "B", "Nb", "Nb", "Nb", "Nb", "Nb", "Nb", "Nb", "Nb", "Nb", "Nb", "B", "B", "B", "B", "B", "B", "B", "B", "B", "B", "Nb", "Nb", "Nb", "Nb", "Nb", "Nb", "Nb", "Nb", "Nb", "Nb", "B", "B", "B", "B", "B", "B", "B", "B", "B", "B", "Nb", "Nb", "Nb", "Nb", "Nb"], "cartesian_positions_angstrom": [[-4.474, 12.027, -15.426], [1.992, 2.986, -15.427], [-6.331, 7.777, -15.384], [-0.771, 4.583, -15.395], [-3.564, 6.177, -15.353], [1.07, 0.809, -14.555], [-2.653, 8.343, -14.476], [-5.436, 9.864, -14.493], [-1.691, 2.399, -14.499], [0.143, 6.664, -14.472], [3.935, 3.335, -14.203], [-1.576, 6.486, -14.135], [-7.177, 9.732, -14.152], [-4.438, 8.134, -14.078], [1.196, 4.895, -14.116], [-6.247, 11.813, -13.318], [0.223, 2.689, -13.277], [-3.565, 10.159, -13.2], [-2.533, 4.282, -13.201], [-0.768, 8.548, -13.116], [-3.037, 7.103, -12.74], [-8.579, 10.492, -12.485], [-0.277, 5.564, -12.44], [2.579, 3.944, -12.412], [-5.954, 8.861, -12.355], [3.072, 1.774, -10.526], [-1.48, 9.686, -10.457], [-0.04, 1.805, -10.453], [-4.492, 9.812, -10.438], [-1.593, 4.375, -10.402], [0.034, 7.176, -10.373], [-3.045, 7.117, -10.344], [-7.619, 9.705, -10.296], [1.352, 4.517, -10.272], [-1.507, 6.212, -9.798], [-7.705, 11.532, -9.844], [2.991, 3.579, -9.855], [-6.05, 8.842, -9.827], [-4.606, 11.56, -9.764], [-3.015, 8.88, -9.747], [-4.567, 6.244, -9.721], [-0.082, 3.52, -9.672], [1.499, 6.262, -9.655], [3.038, 3.562, -7.921], [1.523, 0.887, -7.916], [-6.116, 8.873, -7.907], [-1.52, 6.214, -7.875], [-4.622, 11.556, -7.886], [-3.049, 8.886, -7.864], [-4.591, 6.227, -7.837], [-0.034, 3.535, -7.818], [-3.088, 3.568, -7.8], [-6.161, 10.653, -7.289], [4.591, 2.679, -7.29], [-3.06, 10.672, -7.277], [1.53, 2.653, -7.266], [-1.518, 7.993, -7.246], [-4.595, 8.006, -7.246], [-3.061, 5.346, -7.219], [-0.009, 5.323, -7.22], [-1.564, 2.647, -7.222], [-6.155, 10.658, -5.371], [-4.609, 8.002, -5.347], [-3.069, 10.666, -5.365], [-3.069, 5.338, -5.332], [-1.531, 7.995, -5.347], [-1.545, 2.653, -5.336], [-0.006, 5.327, -5.333], [-0.006, 0.004, -5.372], [1.541, 2.656, -5.359], [1.536, 0.882, -4.733], [-6.151, 8.887, -4.727], [-4.615, 11.548, -4.74], [-4.612, 6.224, -4.717], [-3.071, 8.889, -4.725], [1.536, 6.218, -4.713], [-1.535, 6.223, -4.707], [3.074, 3.544, -4.719], [0.0, 3.545, -4.72], [1.538, 0.888, -2.831], [-6.153, 8.882, -2.831], [-4.615, 11.546, -2.831], [-4.615, 6.217, -2.831], [-3.077, 8.882, -2.831], [1.538, 6.217, -2.831], [-1.538, 6.217, -2.831], [3.077, 3.553, -2.831], [0.0, 3.553, -2.831], [0.0, 1.776, -2.204], [-7.692, 9.77, -2.204], [-6.153, 12.434, -2.204], [-1.538, 9.77, -2.204], [-4.615, 9.77, -2.204], [0.0, 7.105, -2.204], [-3.077, 7.105, -2.204], [1.538, 4.441, -2.204], [-1.538, 4.441, -2.204], [0.0, 1.776, -0.317], [-7.692, 9.77, -0.317], [-6.153, 12.434, -0.317], [-1.538, 9.77, -0.317], [-4.615, 9.77, -0.317], [0.0, 7.105, -0.317], [-3.077, 7.105, -0.317], [1.538, 4.441, -0.317], [-1.538, 4.441, -0.317], [-6.153, 10.658, 0.307], [-4.615, 7.993, 0.307], [-3.077, 10.658, 0.307], [-3.077, 5.329, 0.307], [-1.538, 7.993, 0.307], [-1.538, 2.664, 0.307], [0.0, 5.329, 0.307], [0.0, 0.0, 0.307], [1.538, 2.664, 0.307], [-6.153, 10.658, 2.2], [-4.615, 7.993, 2.2], [-3.077, 10.658, 2.2], [-3.077, 5.329, 2.2], [-1.538, 7.993, 2.2], [-1.538, 2.664, 2.2], [0.0, 5.329, 2.2], [0.0, 0.0, 2.2], [1.538, 2.664, 2.2], [0.0, 1.776, 2.831], [-7.692, 9.77, 2.831], [-6.153, 12.434, 2.831], [-1.538, 9.77, 2.831], [-4.615, 9.77, 2.831], [0.0, 7.105, 2.831], [-3.077, 7.105, 2.831], [1.538, 4.441, 2.831], [-1.538, 4.441, 2.831], [0.004, 1.784, 4.722], [-7.694, 9.773, 4.698], [-6.141, 12.45, 4.716], [-1.55, 9.766, 4.712], [-4.618, 9.764, 4.715], [-0.007, 7.103, 4.72], [-3.086, 7.091, 4.716], [1.543, 4.433, 4.735], [-1.53, 4.437, 4.723], [1.554, 0.894, 5.305], [-6.171, 8.886, 5.331], [-4.61, 11.546, 5.333], [-4.638, 6.216, 5.354], [-3.078, 8.859, 5.343], [1.544, 6.214, 5.338], [-1.545, 6.213, 5.354], [3.094, 3.569, 5.394], [0.001, 3.545, 5.389], [-7.644, 11.553, 7.161], [-3.08, 3.561, 7.211], [-6.192, 8.892, 7.212], [-4.598, 11.535, 7.215], [-3.093, 8.829, 7.228], [-1.558, 6.206, 7.246], [-4.672, 6.217, 7.25], [0.011, 3.546, 7.307], [3.122, 3.574, 7.317], [-3.123, 5.341, 7.813], [-4.684, 8.01, 7.813], [0.002, 5.336, 7.828], [-3.088, 10.6, 7.811], [1.588, 2.643, 7.844], [-9.138, 10.649, 7.832], [-6.13, 10.677, 7.845], [-1.558, 7.952, 7.944], [-1.558, 2.707, 7.989], [-4.858, 8.454, 9.64], [-3.293, 10.192, 9.638], [-3.391, 5.187, 9.667], [-8.647, 10.706, 9.658], [0.148, 5.578, 9.684], [1.708, 2.314, 9.696], [-6.206, 10.824, 9.795], [-1.248, 7.725, 9.898], [-1.869, 2.961, 9.933], [-0.008, 1.778, 10.688], [-7.183, 8.88, 11.493], [-1.698, 5.442, 11.515], [0.997, 3.888, 11.527], [-4.474, 6.92, 11.52], [3.7, 2.296, 11.542], [-4.92, 10.064, 12.239], [-2.218, 8.422, 12.318], [-1.315, 2.504, 12.44], [0.551, 6.785, 12.455], [1.432, 0.971, 12.473], [-5.916, 7.794, 13.228], [-4.09, 12.068, 13.252], [-3.148, 6.159, 13.284], [-0.416, 4.562, 13.306], [2.334, 3.028, 13.303], [-3.048, 10.35, 13.577], [-2.166, 4.466, 13.656], [-5.825, 11.898, 13.644], [-4.924, 6.035, 13.649], [0.595, 2.876, 13.686], [-4.0, 8.139, 14.512], [-1.238, 6.544, 14.543], [-6.756, 9.734, 14.534], [-0.322, 0.664, 14.563], [1.51, 4.943, 14.578], [-0.832, 3.581, 15.475], [1.95, 1.975, 15.465], [-3.596, 5.186, 15.465], [-1.743, 9.447, 15.428], [-4.496, 11.031, 15.422], [2.853, 4.042, 16.377], [-8.208, 10.422, 16.364], [0.079, 5.652, 16.374], [-2.686, 7.258, 16.359], [-5.441, 8.838, 16.352], [3.88, 2.308, 16.741], [-7.197, 8.727, 16.725], [1.101, 3.92, 16.747], [-1.673, 5.542, 16.741], [-4.441, 7.146, 16.724], [-6.288, 10.782, 17.648], [-3.525, 9.199, 17.646], [0.168, 1.72, 17.645], [-2.608, 3.333, 17.644], [-0.762, 7.608, 17.644], [-0.339, 4.637, 18.534], [2.435, 3.022, 18.539], [-3.111, 6.246, 18.54], [-5.878, 7.836, 18.549], [-4.027, 12.083, 18.544], [-1.273, 2.433, 19.432], [1.497, 0.816, 19.453], [0.57, 6.715, 19.435], [-2.198, 8.313, 19.457], [-4.966, 9.889, 19.47], [-0.256, 0.701, 19.818], [-6.725, 9.774, 19.838], [1.59, 4.981, 19.8], [-1.184, 6.6, 19.81], [-3.955, 8.191, 19.831], [-5.821, 11.831, 20.761], [-3.056, 10.25, 20.774], [0.652, 2.78, 20.708], [-2.115, 4.393, 20.704], [-4.886, 5.993, 20.742]]}, "structure_relaxed_in_r2scan": {"lattice_angstrom": [[4.615, 2.664, 0.0], [-9.23, 10.658, 0.0], [-1.857, 2.755, 37.106]], "species": ["Nb", "Nb", "Nb", "Nb", "Nb", "B", "B", "B", "B", "B", "B", "B", "B", "B", "B", "Nb", "Nb", "Nb", "Nb", "Nb", "Si", "Nb", "Nb", "Nb", "Nb", "Si", "Si", "Si", "Si", "Si", "Si", "Si", "Si", "Si", "C", "C", "C", "C", "C", "C", "C", "C", "C", "Si", "Si", "Si", "Si", "Si", "Si", "Si", "Si", "Si", "C", "C", "C", "C", "C", "C", "C", "C", "C", "Si", "Si", "Si", "Si", "Si", "Si", "Si", "Si", "Si", "C", "C", "C", "C", "C", "C", "C", "C", "C", "Si", "Si", "Si", "Si", "Si", "Si", "Si", "Si", "Si", "C", "C", "C", "C", "C", "C", "C", "C", "C", "Si", "Si", "Si", "Si", "Si", "Si", "Si", "Si", "Si", "C", "C", "C", "C", "C", "C", "C", "C", "C", "Si", "Si", "Si", "Si", "Si", "Si", "Si", "Si", "Si", "C", "C", "C", "C", "C", "C", "C", "C", "C", "Si", "Si", "Si", "Si", "Si", "Si", "Si", "Si", "Si", "C", "C", "C", "C", "C", "C", "C", "C", "C", "Si", "Si", "Si", "Si", "Si", "Si", "Si", "Si", "Si", "C", "C", "C", "C", "C", "C", "C", "C", "C", "Si", "Si", "Si", "Si", "Si", "Si", "Si", "Si", "Si", "B", "Nb", "Nb", "Nb", "Nb", "Nb", "Nb", "Nb", "Nb", "Nb", "Nb", "B", "B", "B", "B", "B", "B", "B", "B", "B", "B", "Nb", "Nb", "Nb", "Nb", "Nb", "Nb", "Nb", "Nb", "Nb", "Nb", "B", "B", "B", "B", "B", "B", "B", "B", "B", "B", "Nb", "Nb", "Nb", "Nb", "Nb", "Nb", "Nb", "Nb", "Nb", "Nb", "B", "B", "B", "B", "B", "B", "B", "B", "B", "B", "Nb", "Nb", "Nb", "Nb", "Nb"], "cartesian_positions_angstrom": [[-4.45, 11.973, -15.483], [2.009, 2.925, -15.504], [-6.303, 7.726, -15.428], [-0.755, 4.525, -15.465], [-3.555, 6.12, -15.408], [1.072, 0.755, -14.62], [-2.633, 8.273, -14.49], [-5.435, 9.831, -14.543], [-1.69, 2.318, -14.561], [0.161, 6.634, -14.558], [3.94, 3.268, -14.277], [-1.55, 6.423, -14.193], [-7.15, 9.651, -14.185], [-4.384, 8.022, -14.091], [1.224, 4.773, -14.167], [-6.244, 11.769, -13.349], [0.227, 2.603, -13.335], [-3.566, 10.125, -13.258], [-2.502, 4.2, -13.226], [-0.719, 8.469, -13.165], [-2.97, 7.014, -12.709], [-8.586, 10.396, -12.574], [-0.214, 5.486, -12.545], [2.613, 3.871, -12.44], [-5.924, 8.811, -12.388], [3.072, 1.766, -10.525], [-1.49, 9.685, -10.459], [-0.015, 1.842, -10.476], [-4.482, 9.834, -10.445], [-1.597, 4.447, -10.392], [-0.017, 7.141, -10.386], [-3.06, 7.12, -10.308], [-7.621, 9.737, -10.335], [1.341, 4.549, -10.332], [-1.548, 6.234, -9.697], [-7.698, 11.559, -9.811], [2.997, 3.598, -9.891], [-6.056, 8.861, -9.85], [-4.602, 11.572, -9.757], [-3.027, 8.892, -9.733], [-4.586, 6.227, -9.718], [-0.083, 3.55, -9.684], [1.494, 6.277, -9.668], [3.038, 3.576, -7.934], [1.522, 0.901, -7.906], [-6.119, 8.881, -7.913], [-1.54, 6.227, -7.826], [-4.622, 11.566, -7.882], [-3.054, 8.895, -7.856], [-4.604, 6.224, -7.838], [-0.036, 3.553, -7.832], [-3.096, 3.58, -7.812], [-6.161, 10.66, -7.285], [4.588, 2.69, -7.288], [-3.063, 10.683, -7.272], [1.528, 2.669, -7.266], [-1.528, 8.009, -7.216], [-4.602, 8.009, -7.245], [-3.077, 5.348, -7.195], [-0.011, 5.333, -7.21], [-1.565, 2.659, -7.23], [-6.158, 10.661, -5.372], [-4.614, 8.006, -5.349], [-3.072, 10.672, -5.364], [-3.078, 5.34, -5.323], [-1.536, 8.004, -5.334], [-1.548, 2.659, -5.342], [-0.006, 5.332, -5.331], [-0.012, 0.013, -5.373], [1.538, 2.666, -5.361], [1.534, 0.889, -4.734], [-6.153, 8.891, -4.724], [-4.619, 11.554, -4.739], [-4.616, 6.23, -4.708], [-3.078, 8.895, -4.72], [1.536, 6.221, -4.708], [-1.538, 6.226, -4.703], [3.071, 3.552, -4.719], [-0.003, 3.55, -4.719], [1.538, 0.888, -2.831], [-6.153, 8.882, -2.831], [-4.615, 11.546, -2.831], [-4.615, 6.217, -2.831], [-3.077, 8.882, -2.831], [1.538, 6.217, -2.831], [-1.538, 6.217, -2.831], [3.077, 3.553, -2.831], [0.0, 3.553, -2.831], [0.0, 1.776, -2.204], [-7.692, 9.77, -2.204], [-6.153, 12.434, -2.204], [-1.538, 9.77, -2.204], [-4.615, 9.77, -2.204], [0.0, 7.105, -2.204], [-3.077, 7.105, -2.204], [1.538, 4.441, -2.204], [-1.538, 4.441, -2.204], [0.0, 1.776, -0.317], [-7.692, 9.77, -0.317], [-6.153, 12.434, -0.317], [-1.538, 9.77, -0.317], [-4.615, 9.77, -0.317], [0.0, 7.105, -0.317], [-3.077, 7.105, -0.317], [1.538, 4.441, -0.317], [-1.538, 4.441, -0.317], [-6.153, 10.658, 0.307], [-4.615, 7.993, 0.307], [-3.077, 10.658, 0.307], [-3.077, 5.329, 0.307], [-1.538, 7.993, 0.307], [-1.538, 2.664, 0.307], [0.0, 5.329, 0.307], [0.0, 0.0, 0.307], [1.538, 2.664, 0.307], [-6.153, 10.658, 2.2], [-4.615, 7.993, 2.2], [-3.077, 10.658, 2.2], [-3.077, 5.329, 2.2], [-1.538, 7.993, 2.2], [-1.538, 2.664, 2.2], [0.0, 5.329, 2.2], [0.0, 0.0, 2.2], [1.538, 2.664, 2.2], [0.0, 1.776, 2.831], [-7.692, 9.77, 2.831], [-6.153, 12.434, 2.831], [-1.538, 9.77, 2.831], [-4.615, 9.77, 2.831], [0.0, 7.105, 2.831], [-3.077, 7.105, 2.831], [1.538, 4.441, 2.831], [-1.538, 4.441, 2.831], [0.006, 1.784, 4.726], [-7.685, 9.776, 4.699], [-6.136, 12.451, 4.717], [-1.54, 9.772, 4.712], [-4.609, 9.769, 4.713], [-0.004, 7.104, 4.723], [-3.08, 7.092, 4.714], [1.546, 4.434, 4.739], [-1.528, 4.436, 4.726], [1.561, 0.896, 5.304], [-6.158, 8.895, 5.326], [-4.603, 11.55, 5.328], [-4.631, 6.218, 5.348], [-3.066, 8.862, 5.328], [1.548, 6.214, 5.339], [-1.542, 6.213, 5.349], [3.097, 3.568, 5.394], [0.003, 3.546, 5.388], [-7.632, 11.555, 7.164], [-3.08, 3.562, 7.217], [-6.166, 8.91, 7.206], [-4.586, 11.543, 7.208], [-3.077, 8.845, 7.21], [-1.559, 6.209, 7.242], [-4.665, 6.222, 7.244], [0.005, 3.547, 7.311], [3.12, 3.576, 7.322], [-3.124, 5.342, 7.811], [-4.66, 8.022, 7.803], [0.0, 5.338, 7.825], [-3.062, 10.622, 7.78], [1.583, 2.64, 7.846], [-9.129, 10.657, 7.825], [-6.113, 10.686, 7.86], [-1.552, 7.954, 7.934], [-1.562, 2.706, 8.004], [-4.644, 8.433, 9.643], [-3.223, 10.253, 9.606], [-3.383, 5.219, 9.67], [-8.654, 10.675, 9.655], [0.113, 5.556, 9.686], [1.702, 2.323, 9.698], [-6.23, 10.853, 9.825], [-1.241, 7.718, 9.895], [-1.911, 2.972, 9.96], [-0.028, 1.766, 10.719], [-7.248, 8.896, 11.528], [-1.713, 5.442, 11.525], [0.966, 3.871, 11.537], [-4.516, 6.908, 11.548], [3.681, 2.309, 11.548], [-4.968, 10.054, 12.242], [-2.251, 8.399, 12.318], [-1.334, 2.501, 12.462], [0.537, 6.772, 12.45], [1.417, 0.961, 12.48], [-5.956, 7.826, 13.237], [-4.127, 12.07, 13.277], [-3.173, 6.174, 13.298], [-0.437, 4.556, 13.322], [2.318, 3.032, 13.319], [-3.073, 10.336, 13.597], [-2.172, 4.464, 13.675], [-5.842, 11.895, 13.671], [-4.933, 6.008, 13.672], [0.59, 2.872, 13.712], [-4.034, 8.136, 14.535], [-1.256, 6.54, 14.558], [-6.782, 9.739, 14.562], [-0.343, 0.663, 14.586], [1.492, 4.937, 14.592], [-0.839, 3.589, 15.49], [1.945, 1.98, 15.482], [-3.605, 5.19, 15.474], [-1.755, 9.453, 15.433], [-4.51, 11.033, 15.439], [2.833, 4.057, 16.392], [-8.226, 10.425, 16.385], [0.054, 5.669, 16.383], [-2.708, 7.267, 16.367], [-5.463, 8.839, 16.371], [3.883, 2.282, 16.763], [-7.203, 8.71, 16.744], [1.104, 3.895, 16.767], [-1.676, 5.529, 16.753], [-4.448, 7.132, 16.737], [-6.3, 10.766, 17.679], [-3.541, 9.187, 17.662], [0.158, 1.703, 17.667], [-2.623, 3.322, 17.663], [-0.778, 7.602, 17.66], [-0.342, 4.639, 18.542], [2.434, 3.018, 18.556], [-3.119, 6.246, 18.545], [-5.884, 7.832, 18.558], [-4.033, 12.078, 18.57], [-1.288, 2.438, 19.447], [1.488, 0.818, 19.474], [0.548, 6.724, 19.444], [-2.212, 8.314, 19.465], [-4.976, 9.882, 19.496], [-0.246, 0.679, 19.842], [-6.718, 9.756, 19.861], [1.596, 4.951, 19.817], [-1.183, 6.585, 19.824], [-3.957, 8.181, 19.847], [-5.822, 11.81, 20.792], [-3.054, 10.233, 20.795], [0.644, 2.757, 20.725], [-2.129, 4.373, 20.721], [-4.895, 5.975, 20.765]]}}, {"contact_face": "(111)", "contact_strains_percent": [-1.7, -5.9], "area_angstrom2": 57.4, "formula": "C63B35Nb36Si63", "electron_barrier_eV": 1.5, "hole_barrier_eV": 1.41, "interface_energy_J_per_m2": 3.04, "rough_electron_barrier_at_the_opposite_face_eV": 0.87, "k_mesh": [6, 4, 1], "largest_force_eV_per_angstrom": 0.103, "relaxation_settled": true, "thickest_mixed_layer_angstrom": 0.0, "contact_atoms": 71, "contact_atoms_over_3.6_angstrom_from_the_semiconductors": 48, "structure_from_the_learned_potential": {"lattice_angstrom": [[4.615, 2.664, 0.0], [-7.692, 7.993, 0.0], [-0.836, 4.449, 36.498]], "species": ["B", "B", "B", "Nb", "Nb", "Nb", "Nb", "Nb", "Nb", "B", "B", "B", "B", "B", "B", "Nb", "Nb", "Nb", "Nb", "Nb", "B", "B", "B", "Nb", "Si", "Si", "Si", "Si", "Si", "Si", "Si", "C", "C", "C", "C", "C", "C", "C", "Si", "Si", "Si", "Si", "Si", "Si", "Si", "C", "C", "C", "C", "C", "C", "C", "Si", "Si", "Si", "Si", "Si", "Si", "Si", "C", "C", "C", "C", "C", "C", "C", "Si", "Si", "Si", "Si", "Si", "Si", "Si", "C", "C", "C", "C", "C", "C", "C", "Si", "Si", "Si", "Si", "Si", "Si", "Si", "C", "C", "C", "C", "C", "C", "C", "Si", "Si", "Si", "Si", "Si", "Si", "Si", "C", "C", "C", "C", "C", "C", "C", "Si", "Si", "Si", "Si", "Si", "Si", "Si", "C", "C", "C", "C", "C", "C", "C", "Si", "Si", "Si", "Si", "Si", "Si", "Si", "C", "C", "C", "C", "C", "C", "C", "Si", "Si", "Si", "Si", "Si", "Si", "Si", "C", "C", "C", "C", "C", "C", "C", "B", "B", "Nb", "Nb", "Nb", "Nb", "Nb", "Nb", "B", "B", "B", "B", "B", "B", "Nb", "Nb", "Nb", "Nb", "Nb", "Nb", "B", "B", "B", "B", "B", "B", "Nb", "Nb", "Nb", "Nb", "Nb", "Nb", "B", "B", "B", "B", "B", "B", "Nb", "Nb", "Nb", "Nb", "Nb", "Nb", "B", "B", "B"], "cartesian_positions_angstrom": [[2.325, 4.576, -15.46], [-5.888, 8.128, -15.431], [-1.785, 6.363, -15.431], [0.53, 6.102, -15.275], [0.018, 1.652, -15.258], [-3.578, 7.871, -15.233], [-1.431, 4.111, -14.816], [2.67, 2.32, -14.79], [-5.548, 5.877, -14.791], [0.88, 3.849, -14.63], [-3.228, 5.63, -14.609], [-2.72, 10.055, -14.593], [0.131, 4.958, -13.249], [-0.376, 0.483, -13.164], [-3.985, 6.694, -13.145], [2.444, 4.668, -13.056], [-5.795, 8.226, -13.036], [-1.681, 6.487, -12.966], [-3.592, 4.43, -12.618], [0.485, 2.781, -12.532], [-1.309, 4.221, -12.496], [2.823, 2.349, -12.448], [-5.384, 5.945, -12.442], [-3.086, 8.898, -12.414], [-1.513, 4.433, -10.458], [1.586, 4.439, -10.44], [-3.082, 7.05, -10.434], [2.984, 1.831, -10.418], [-6.113, 7.109, -10.401], [-0.082, 7.164, -10.333], [-0.026, 1.703, -10.299], [-3.097, 8.888, -9.875], [-3.093, 3.58, -9.84], [0.018, 3.545, -9.807], [-1.551, 6.198, -9.754], [-6.152, 8.857, -9.718], [-4.614, 6.248, -9.707], [3.061, 3.543, -9.678], [-3.08, 3.565, -7.904], [-3.081, 8.885, -7.917], [0.009, 3.551, -7.889], [-1.544, 6.212, -7.865], [-6.15, 8.876, -7.837], [-4.61, 6.232, -7.839], [3.071, 3.549, -7.825], [0.007, 5.33, -7.272], [-1.54, 2.679, -7.264], [-1.546, 7.999, -7.27], [-3.073, 10.646, -7.246], [-3.076, 5.327, -7.247], [-4.6, 8.006, -7.241], [1.53, 2.662, -7.233], [-4.606, 7.999, -5.344], [-3.075, 5.326, -5.349], [-1.543, 7.995, -5.357], [-1.538, 2.673, -5.356], [0.005, 5.33, -5.359], [0.003, -0.007, -5.346], [1.533, 2.666, -5.341], [1.54, 0.887, -4.721], [-4.616, 6.217, -4.728], [-3.073, 8.881, -4.715], [-3.076, 3.552, -4.723], [-1.536, 6.218, -4.73], [3.078, 3.555, -4.728], [-0.002, 3.557, -4.722], [1.538, 0.888, -2.831], [-4.615, 6.217, -2.831], [-3.077, 8.882, -2.831], [-3.077, 3.553, -2.831], [-1.538, 6.217, -2.831], [3.077, 3.553, -2.831], [0.0, 3.553, -2.831], [0.0, 1.776, -2.204], [-6.153, 7.105, -2.204], [-4.615, 9.77, -2.204], [0.0, 7.105, -2.204], [-3.077, 7.105, -2.204], [1.538, 4.441, -2.204], [-1.538, 4.441, -2.204], [0.0, 1.776, -0.317], [-6.153, 7.105, -0.317], [-4.615, 9.77, -0.317], [0.0, 7.105, -0.317], [-3.077, 7.105, -0.317], [1.538, 4.441, -0.317], [-1.538, 4.441, -0.317], [-4.615, 7.993, 0.307], [-3.077, 5.329, 0.307], [-1.538, 7.993, 0.307], [-1.538, 2.664, 0.307], [0.0, 5.329, 0.307], [0.0, 0.0, 0.307], [1.538, 2.664, 0.307], [-4.615, 7.993, 2.2], [-3.077, 5.329, 2.2], [-1.538, 7.993, 2.2], [-1.538, 2.664, 2.2], [0.0, 5.329, 2.2], [0.0, 0.0, 2.2], [1.538, 2.664, 2.2], [0.0, 1.776, 2.831], [-6.153, 7.105, 2.831], [-4.615, 9.77, 2.831], [0.0, 7.105, 2.831], [-3.077, 7.105, 2.831], [1.538, 4.441, 2.831], [-1.538, 4.441, 2.831], [-0.002, 1.774, 4.724], [-6.151, 7.103, 4.719], [-4.618, 9.769, 4.719], [0.002, 7.104, 4.719], [-3.076, 7.105, 4.72], [1.538, 4.436, 4.723], [-1.537, 4.437, 4.718], [1.535, 0.884, 5.347], [-4.612, 6.215, 5.349], [-3.08, 8.887, 5.34], [-3.074, 3.547, 5.344], [-1.536, 6.213, 5.339], [3.078, 3.549, 5.358], [-0.002, 3.55, 5.357], [-3.075, 3.549, 7.232], [-3.086, 8.886, 7.227], [-1.539, 6.208, 7.226], [1.539, 0.884, 7.236], [3.075, 3.541, 7.253], [0.001, 3.552, 7.252], [-4.611, 6.214, 7.246], [-1.559, 7.989, 7.817], [-3.064, 5.31, 7.85], [-4.613, 8.003, 7.849], [1.535, 2.649, 7.855], [-1.544, 2.656, 7.873], [0.008, 5.337, 7.869], [0.005, 0.0, 7.895], [-1.569, 7.973, 9.699], [-1.516, 2.622, 9.77], [-4.625, 7.966, 9.754], [1.523, 2.644, 9.757], [-3.051, 5.338, 9.765], [-0.016, 5.352, 9.778], [0.042, 0.048, 9.813], [-4.637, 6.191, 10.22], [0.028, 3.563, 10.346], [-1.547, 6.236, 10.396], [3.026, 3.53, 10.409], [-3.082, 8.883, 10.434], [-6.094, 8.894, 10.469], [-3.047, 3.535, 10.478], [-2.729, 8.536, 12.043], [-3.189, 4.052, 12.075], [3.285, 2.032, 12.164], [-4.891, 5.614, 12.252], [-0.776, 3.756, 12.329], [1.901, 4.482, 12.489], [-6.36, 8.102, 12.666], [-2.204, 6.24, 12.709], [-4.077, 7.78, 12.94], [0.043, 6.027, 12.995], [-0.53, 1.54, 13.072], [-4.829, 8.871, 14.261], [-0.703, 7.078, 14.319], [-1.242, 2.61, 14.32], [-2.497, 8.613, 14.445], [-2.99, 4.154, 14.47], [1.077, 2.376, 14.473], [-4.452, 6.612, 14.945], [-0.342, 4.816, 14.956], [3.728, 3.022, 14.962], [-6.255, 8.127, 15.129], [1.942, 4.562, 15.132], [-2.144, 6.353, 15.146], [0.702, 1.214, 16.532], [-2.877, 7.437, 16.533], [1.22, 5.655, 16.549], [-4.677, 8.952, 16.718], [-0.567, 7.178, 16.727], [-1.092, 2.73, 16.732], [1.566, 3.402, 17.212], [-6.634, 6.958, 17.201], [-2.529, 5.18, 17.208], [3.879, 3.148, 17.398], [-4.322, 6.703, 17.387], [-0.223, 4.922, 17.398], [-1.468, 1.567, 18.801], [-5.054, 7.789, 18.78], [-0.951, 6.007, 18.792], [0.842, 1.312, 18.979], [-2.744, 7.529, 18.968], [1.357, 5.75, 18.985], [-0.602, 3.755, 19.465], [-4.19, 9.976, 19.458], [-4.702, 5.534, 19.451], [1.708, 3.502, 19.65], [-6.495, 7.059, 19.628], [-2.392, 5.279, 19.64]]}, "structure_relaxed_in_r2scan": {"lattice_angstrom": [[4.615, 2.664, 0.0], [-7.692, 7.993, 0.0], [-0.822, 4.44, 36.506]], "species": ["B", "B", "B", "Nb", "Nb", "Nb", "Nb", "Nb", "Nb", "B", "B", "B", "B", "B", "B", "Nb", "Nb", "Nb", "Nb", "Nb", "B", "B", "B", "Nb", "Si", "Si", "Si", "Si", "Si", "Si", "Si", "C", "C", "C", "C", "C", "C", "C", "Si", "Si", "Si", "Si", "Si", "Si", "Si", "C", "C", "C", "C", "C", "C", "C", "Si", "Si", "Si", "Si", "Si", "Si", "Si", "C", "C", "C", "C", "C", "C", "C", "Si", "Si", "Si", "Si", "Si", "Si", "Si", "C", "C", "C", "C", "C", "C", "C", "Si", "Si", "Si", "Si", "Si", "Si", "Si", "C", "C", "C", "C", "C", "C", "C", "Si", "Si", "Si", "Si", "Si", "Si", "Si", "C", "C", "C", "C", "C", "C", "C", "Si", "Si", "Si", "Si", "Si", "Si", "Si", "C", "C", "C", "C", "C", "C", "C", "Si", "Si", "Si", "Si", "Si", "Si", "Si", "C", "C", "C", "C", "C", "C", "C", "Si", "Si", "Si", "Si", "Si", "Si", "Si", "C", "C", "C", "C", "C", "C", "C", "B", "B", "Nb", "Nb", "Nb", "Nb", "Nb", "Nb", "B", "B", "B", "B", "B", "B", "Nb", "Nb", "Nb", "Nb", "Nb", "Nb", "B", "B", "B", "B", "B", "B", "Nb", "Nb", "Nb", "Nb", "Nb", "Nb", "B", "B", "B", "B", "B", "B", "Nb", "Nb", "Nb", "Nb", "Nb", "Nb", "B", "B", "B"], "cartesian_positions_angstrom": [[2.326, 4.568, -15.465], [-5.886, 8.108, -15.464], [-1.78, 6.351, -15.44], [0.538, 6.095, -15.281], [0.016, 1.632, -15.272], [-3.575, 7.856, -15.266], [-1.417, 4.096, -14.827], [2.686, 2.302, -14.794], [-5.538, 5.861, -14.804], [0.896, 3.836, -14.66], [-3.211, 5.624, -14.631], [-2.704, 10.041, -14.627], [0.137, 4.938, -13.24], [-0.354, 0.464, -13.144], [-3.969, 6.692, -13.142], [2.461, 4.635, -13.038], [-5.773, 8.199, -13.086], [-1.656, 6.458, -12.992], [-3.573, 4.417, -12.646], [0.495, 2.718, -12.635], [-1.304, 4.188, -12.491], [2.83, 2.317, -12.466], [-5.352, 5.926, -12.456], [-3.048, 8.884, -12.448], [-1.515, 4.424, -10.45], [1.568, 4.429, -10.445], [-3.078, 7.051, -10.422], [2.965, 1.842, -10.44], [-6.113, 7.118, -10.395], [-0.078, 7.155, -10.341], [-0.059, 1.748, -10.349], [-3.107, 8.888, -9.888], [-3.096, 3.571, -9.818], [0.001, 3.566, -9.752], [-1.554, 6.198, -9.748], [-6.172, 8.876, -9.737], [-4.618, 6.243, -9.709], [3.055, 3.54, -9.681], [-3.082, 3.562, -7.892], [-3.089, 8.887, -7.916], [0.002, 3.56, -7.874], [-1.545, 6.214, -7.862], [-6.156, 8.879, -7.857], [-4.612, 6.234, -7.843], [3.067, 3.548, -7.838], [0.002, 5.34, -7.25], [-1.545, 2.675, -7.252], [-1.552, 8.002, -7.27], [-3.076, 10.647, -7.249], [-3.08, 5.33, -7.242], [-4.608, 8.007, -7.242], [1.526, 2.66, -7.23], [-4.61, 8.001, -5.348], [-3.077, 5.327, -5.349], [-1.547, 7.998, -5.358], [-1.542, 2.671, -5.354], [0.002, 5.333, -5.353], [0.001, -0.006, -5.351], [1.532, 2.664, -5.345], [1.537, 0.887, -4.719], [-4.618, 6.219, -4.728], [-3.076, 8.882, -4.716], [-3.078, 3.554, -4.718], [-1.539, 6.221, -4.726], [3.077, 3.554, -4.725], [-0.003, 3.557, -4.719], [1.538, 0.888, -2.831], [-4.615, 6.217, -2.831], [-3.077, 8.882, -2.831], [-3.077, 3.553, -2.831], [-1.538, 6.217, -2.831], [3.077, 3.553, -2.831], [0.0, 3.553, -2.831], [0.0, 1.776, -2.204], [-6.153, 7.105, -2.204], [-4.615, 9.77, -2.204], [0.0, 7.105, -2.204], [-3.077, 7.105, -2.204], [1.538, 4.441, -2.204], [-1.538, 4.441, -2.204], [0.0, 1.776, -0.317], [-6.153, 7.105, -0.317], [-4.615, 9.77, -0.317], [0.0, 7.105, -0.317], [-3.077, 7.105, -0.317], [1.538, 4.441, -0.317], [-1.538, 4.441, -0.317], [-4.615, 7.993, 0.307], [-3.077, 5.329, 0.307], [-1.538, 7.993, 0.307], [-1.538, 2.664, 0.307], [0.0, 5.329, 0.307], [0.0, 0.0, 0.307], [1.538, 2.664, 0.307], [-4.615, 7.993, 2.2], [-3.077, 5.329, 2.2], [-1.538, 7.993, 2.2], [-1.538, 2.664, 2.2], [0.0, 5.329, 2.2], [0.0, 0.0, 2.2], [1.538, 2.664, 2.2], [0.0, 1.776, 2.831], [-6.153, 7.105, 2.831], [-4.615, 9.77, 2.831], [0.0, 7.105, 2.831], [-3.077, 7.105, 2.831], [1.538, 4.441, 2.831], [-1.538, 4.441, 2.831], [-0.0, 1.777, 4.725], [-6.151, 7.107, 4.719], [-4.617, 9.772, 4.722], [0.004, 7.108, 4.72], [-3.075, 7.109, 4.721], [1.54, 4.44, 4.725], [-1.536, 4.44, 4.72], [1.536, 0.887, 5.346], [-4.611, 6.22, 5.343], [-3.078, 8.891, 5.339], [-3.072, 3.55, 5.342], [-1.533, 6.217, 5.335], [3.079, 3.554, 5.357], [-0.0, 3.554, 5.354], [-3.072, 3.556, 7.232], [-3.083, 8.892, 7.227], [-1.536, 6.214, 7.223], [1.542, 0.887, 7.238], [3.079, 3.548, 7.255], [0.007, 3.559, 7.25], [-4.608, 6.22, 7.238], [-1.554, 7.996, 7.812], [-3.064, 5.318, 7.842], [-4.607, 8.007, 7.85], [1.539, 2.655, 7.854], [-1.538, 2.667, 7.879], [0.011, 5.344, 7.865], [0.004, 0.004, 7.897], [-1.562, 7.981, 9.689], [-1.506, 2.637, 9.773], [-4.616, 7.971, 9.754], [1.541, 2.645, 9.751], [-3.057, 5.347, 9.752], [-0.017, 5.358, 9.771], [0.045, 0.046, 9.82], [-4.632, 6.195, 10.225], [0.058, 3.573, 10.357], [-1.552, 6.242, 10.376], [3.031, 3.544, 10.41], [-3.071, 8.88, 10.436], [-6.095, 8.886, 10.449], [-3.045, 3.551, 10.472], [-2.745, 8.55, 12.052], [-3.197, 4.072, 12.064], [3.276, 2.043, 12.183], [-4.927, 5.616, 12.255], [-0.835, 3.76, 12.314], [1.866, 4.466, 12.429], [-6.397, 8.149, 12.666], [-2.252, 6.251, 12.694], [-4.094, 7.78, 12.95], [0.027, 6.014, 12.982], [-0.555, 1.548, 13.07], [-4.844, 8.866, 14.279], [-0.731, 7.066, 14.315], [-1.276, 2.601, 14.312], [-2.511, 8.603, 14.454], [-3.02, 4.138, 14.483], [1.062, 2.377, 14.472], [-4.472, 6.602, 14.954], [-0.36, 4.81, 14.947], [3.716, 3.026, 14.965], [-6.267, 8.126, 15.14], [1.924, 4.559, 15.145], [-2.159, 6.343, 15.143], [0.692, 1.199, 16.533], [-2.888, 7.426, 16.534], [1.207, 5.636, 16.553], [-4.686, 8.939, 16.722], [-0.576, 7.159, 16.722], [-1.096, 2.712, 16.725], [1.557, 3.389, 17.207], [-6.64, 6.949, 17.204], [-2.536, 5.167, 17.202], [3.879, 3.138, 17.396], [-4.321, 6.693, 17.38], [-0.228, 4.911, 17.39], [-1.464, 1.548, 18.794], [-5.049, 7.769, 18.787], [-0.952, 5.988, 18.792], [0.846, 1.292, 18.979], [-2.736, 7.51, 18.968], [1.358, 5.731, 18.977], [-0.596, 3.736, 19.457], [-4.182, 9.961, 19.461], [-4.693, 5.517, 19.45], [1.719, 3.487, 19.642], [-6.478, 7.041, 19.624], [-2.381, 5.261, 19.63]]}}], "notes_on_the_results": {"notes": ["the search could add or remove atoms at the chemical potentials given, as if from a reservoir, and the interface energy includes what that gained; had the two crystals been their only source, with pure elements left over, the same cells would give 3.68 J/m², or less if those elements reacted in turn"]}, "run_times": ["structure search with the learned potential PET-MAD, 4 runs (197 to 244 atoms): 882 to 1,530 s each on 16 vCPUs (AMD EPYC).", "r²SCAN relaxation in our DFT code, 4 runs (197 to 244 atoms): 244 to 574 s each on 16 vCPUs (AMD EPYC, Intel Xeon).", "r²SCAN single point in our DFT code (211 atoms): 575 s on 16 vCPUs (AMD EPYC).", "r²SCAN single point in our DFT code, 3 runs (197 to 244 atoms): 258 to 441 s each on 16 vCPUs (AMD EPYC, Intel Xeon)."]}